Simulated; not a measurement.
{"material": "amorphous Ge₃₃Se₅₁Te₁₆", "nominal_atomic_percent": {"Ge": 33.0, "Se": 51.0, "Te": 16.0}, "how_its_cells_were_made": "A learned potential (a NEP) cooled 6 melts of about 100 atoms (starting temperature 1200 K) at 0.7 K/ps, under 0.3 GPa, and another, PET-MAD, annealed them. VASP, in r²SCAN+rVV10 without spin, then relaxed each glass's atoms and volume at 0 K. The melts were cooled under a load, which was chosen to bring six trial glasses near their measured densities. So fast a quench leaves more disorder than a real glass has, and the composition may really crystallise or unmix.", "cell": "Number 3 of 6. One cell's values scatter about the glass's.", "atoms_in_the_cell": {"Ge": 33, "Se": 51, "Te": 16}, "structure": {"method": "A learned potential's quench, last relaxed in r²SCAN+rVV10 by our DFT code.", "cubic_cell_side_angstrom": 14.543, "positions_angstrom": {"Ge": [[11.88, 5.59, 0.8], [3.38, 1.91, 10.56], [3.28, 10.57, 5.92], [3.25, 8.21, 1.5], [10.18, 11.55, 14.5], [8.08, 13.47, 7.51], [8.33, 7.51, 8.9], [8.81, 7.81, 13.59], [9.52, 0.13, 12.8], [7.41, 0.87, 5.07], [6.11, 10.68, 9.57], [14.46, 0.38, 11.27], [11.11, 14.31, 9.39], [7.5, 4.14, 3.81], [11.84, 12.88, 3.02], [6.45, 6.38, 1.78], [14.48, 4.87, 6.6], [0.57, 3.36, 9.54], [4.56, 11.64, 2.65], [4.77, 0.1, 2.37], [0.93, 12.56, 6.2], [1.39, 7.93, 12.02], [1.48, 7.75, 7.96], [12.86, 14.22, 6.35], [3.41, 4.6, 7.66], [3.58, 10.76, 9.97], [13.46, 4.6, 3.18], [9.1, 8.51, 11.11], [12.22, 8.21, 9.38], [13.04, 13.71, 14.33], [3.12, 10.48, 13.06], [5.6, 1.85, 13.49], [0.77, 6.45, 1.14]], "Se": [[1.79, 3.4, 6.41], [4.65, 2.93, 8.81], [1.08, 8.53, 2.33], [0.65, 14.04, 13.35], [5.41, 0.84, 11.34], [4.5, 10.1, 0.71], [8.98, 2.24, 3.84], [7.61, 13.04, 5.19], [11.54, 0.94, 13.76], [13.46, 12.15, 7.35], [5.18, 10.33, 4.53], [6.46, 7.4, 14.15], [6.38, 12.95, 1.89], [11.06, 14.16, 4.86], [12.48, 6.76, 2.82], [2.41, 6.0, 9.32], [12.78, 13.3, 10.76], [12.15, 1.34, 7.91], [3.11, 12.61, 7.15], [1.19, 10.62, 4.82], [12.46, 11.46, 13.93], [3.83, 8.69, 11.62], [2.77, 6.72, 14.27], [12.83, 3.8, 5.29], [10.12, 12.46, 8.26], [12.24, 3.36, 1.59], [9.33, 0.91, 10.52], [9.68, 9.33, 0.72], [11.04, 9.88, 10.77], [0.88, 9.98, 13.34], [6.05, 4.01, 1.91], [12.33, 10.58, 3.37], [13.41, 4.88, 8.69], [13.69, 13.99, 2.05], [6.74, 4.02, 6.07], [8.9, 12.39, 12.67], [1.23, 4.68, 2.73], [6.37, 13.02, 9.08], [9.81, 13.02, 1.79], [5.22, 1.49, 4.26], [2.88, 13.23, 2.95], [7.86, 1.29, 7.39], [3.62, 8.73, 7.43], [0.55, 7.05, 5.89], [0.41, 0.14, 5.31], [7.2, 9.89, 11.59], [4.53, 7.08, 3.06], [6.8, 5.73, 9.29], [3.86, 1.1, 0.43], [13.73, 2.61, 11.46], [1.78, 0.3, 9.72]], "Te": [[2.38, 3.43, 12.45], [11.53, 6.41, 11.35], [8.02, 1.61, 14.4], [5.17, 6.02, 6.34], [4.09, 12.58, 12.13], [9.54, 5.41, 14.36], [10.09, 10.01, 4.44], [7.34, 9.52, 7.57], [7.96, 4.63, 11.31], [10.47, 3.97, 10.5], [0.23, 9.31, 9.61], [8.37, 6.58, 3.55], [10.01, 6.55, 7.12], [11.39, 8.88, 6.72], [4.91, 4.31, 13.1], [13.68, 6.25, 13.59]]}}, "density": {"method": "The volume that VASP's r²SCAN+rVV10 gave after the learned potential's quench.", "known_error": "It was about 4% under the measured density in 32 chalcogenide glasses and films.", "g_per_cm3": 4.57}, "thermal_conductivity": {"method": "Calculated by the harmonic theory of Allen and Feldman, in r²SCAN+rVV10 without spin, by our plane-wave PAW DFT code. That relaxed the cell's atoms again at its volume, to 0.003 eV/Å, and found its force constants by perturbation theory, at 300 eV and Γ. They were interpolated to 4×4×4 wavevectors, with the long-ranged forces of the Born charges. A mode's diffusivity sums its couplings to the others by the heat flux, and we gave that sum's delta function a Gaussian's standard deviation of 0.37 meV, which is four spacings of the lower half of the modes. The modes have Bose–Einstein statistics, and the structure is frozen at every temperature. Anharmonicity, the long free paths of sound waves, any electrons' heat and a film's interfaces are left out.", "known_error": "It usually reads low, and it failed its check on changes. For about 35 chalcogenide glasses and films at room temperature, it gave a median of about 0.75 of the measured value, and 0.6 to 1.15 for eight in ten. Most bulk selenides read about 0.7, as did Ge₂Sb₂Te₅, the best-measured film, while one laboratory's films and two Te-rich glasses mostly read high. It followed the changes among bulk Ge–Ga–Se glasses, but among like tellurides it did worse than assuming none. Other temperatures are unchecked, and many such glasses soften or crystallise below 600 K.", "at_300_k_w_per_m_k": 0.165, "along_x_y_and_z_at_300_k_w_per_m_k": [0.15, 0.145, 0.202], "by_temperature_w_per_m_k": {"100 K": 0.147, "150 K": 0.157, "200 K": 0.162, "250 K": 0.164, "300 K": 0.165, "400 K": 0.167, "500 K": 0.167, "600 K": 0.168}}, "dielectric_response": {"method": "Perturbation theory in r²SCAN+rVV10 by our DFT code, on one shifted k-point, with the ions' part from the harmonic modes at Γ. One soft mode can dominate that part in a cell.", "known_error": "These weren't checked against measurements, and defect levels in a quenched cell's gap can inflate them. In 99 chalcogenide cells the electronic constant was a median 6% above that of a method in VASP, and the static one 9%. In this cell, the program warned that the k-points may be too few for this response.", "electronic_dielectric_constant": 8.33, "static_dielectric_constant": 12.3, "mean_born_charges_e": {"Ge": 2.42, "Se": -1.43, "Te": -0.42}}, "run_times": ["r²SCAN+rVV10 relaxation, perturbation theory with a field and Allen–Feldman sums in our DFT code (100 atoms): 1,040 s on 16 vCPUs (AMD EPYC)."]}